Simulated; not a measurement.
{"title": "A matched pair for the selective deposition of Co: CoCp(CO)₂, with AcOH as the inhibitor, on Cu(111) and on SiO₂", "precursor": "CoCp(CO)₂ [dicarbonyl(cyclopentadienyl)cobalt]", "inhibitor": "AcOH [acetic acid]", "co-reactant": "H₂ [hydrogen]", "series": ["Selective deposition: each precursor, after AcOH [acetic acid], on two surfaces. The first is bare Cu(111), and the second is amorphous SiO₂ with 4.1 OH per nm²", "Selective deposition: CoCp(CO)₂ [dicarbonyl(cyclopentadienyl)cobalt], after each inhibitor, on two surfaces. The first is bare Cu(111), and the second is amorphous SiO₂ with 4.1 OH per nm²"], "method": "Plane-wave PAW DFT, on periodic slabs. Learned potentials quenched any glass and proposed the poses and paths, and r²SCAN+rVV10 refined the lowest, so it gives the structures, bond lengths and charges. The other functionals' energies are single points on those structures, with hybrids only where the slab has a gap. A lower pose or path may exist, and only a few sorts of first reaction were searched. On a layer those were up to three sorts at what is left of the surface, and one attack on the inhibitor.", "known_errors": "Such calculations failed our test of whether they predict a measured selectivity. A kinetic rule, which we fixed beforehand, turned their energies into a call of growth on one surface, on the other, or with no selectivity. It was right for 22 of 50 published cases (44%), where always saying “no selectivity” is right for 25. Of the 25 selective cases it got 6 and had 3 backwards, and it called 9 of the other 25 selective. Where all the functionals agreed it was right for 19 of 38. On 24 further cases it got 11, as does that same guess. This tests the slabs, the energies and that rule together, and says nothing of any one energy's accuracy. The simpler comparisons of rates that are given here weren't tested themselves, and neither they nor the methods' agreement should be read as a forecast of whether or where a film grows. Each surface is one small, ideal patch, which is taken to stay as it is. A rate is that of the most reactive site that was found, however scarce, so a face with few such sites can seem as reactive as one with many. Steps, grain boundaries, dirt, later reactions, the precursor's decomposition in the gas and the growth of nuclei are left out, so a ratio of first steps' rates isn't a film's selectivity. This method's transition states missed our check against measurements: r²SCAN+rVV10 put 18 of 19, mostly of small molecules on silicon and metals, lower against the gas than experiments do, and was off by 0.38 eV on average (76% of their mean size, or 3.7 decades in a rate at 250 °C), and rev-vdW-DF2 by 0.30 eV (59%). A second check judged r²SCAN+rVV10's mean errors by pass marks that we fixed beforehand. Its measurements are mostly of small molecules, and its desorptions mostly of weakly bound ones, near 200 K. The 55 free-energy barriers to desorption from metals were 22% off, mostly too high, which passes, but is no better than guessing one value for all (rev-vdW-DF2 was 30% off, mostly too low, and misses). Without Au and Ag r²SCAN+rVV10's error is 32%, which would miss. The 31 on bare oxides and graphite were 18% off, which passes (rev-vdW-DF2 was 29% off, and misses). The 20 prefactors of desorption were 1.5 decades off, mostly too high, which only just passes, but is no better than guessing one value for all. The 16 free-energy barriers to a first reaction on metals were 26% off, mostly too low, which misses (rev-vdW-DF2 was 26% off, mostly too low, and misses). The 14 free-energy barriers to a layer's decomposition on metals were 51% off, mostly too high, which misses, and is no better than guessing one value for all (rev-vdW-DF2 was 50% off, and misses). The worst was four times too high, in a perfect layer that left its fragments no free site, and 3 more layers gave no value. The 10 chances that a precursor reacts at a collision were 4.2 decades off, too high in 8, which misses, and is no better than guessing one value for all (rev-vdW-DF2 was 4.0 decades off, too high in 8, and misses). About half of those references are our estimates from the dose that saturates a face, whereas the calculation is for its best site. The 12 chances that H₂ or CH₄ reacts at a collision with a metal were 1.6 decades off, too high in 12, which passes (rev-vdW-DF2 was 1.0 decades off, too high in 10, and passes). The 43 full layers' densities were 27% off, which misses. On metals the outcome was right for 42 of 43 molecules that react on heating, and 18 of 27 that leave whole, which misses. Another 5 of its slowest cases hadn't ended. No rate was checked for a precursor of Mo, Ru or Hf, on a native oxide, or for any precursor on a layer. The SiO₂ slab isn't in its lowest form. The values here count from the slab as it was prepared, unless they say otherwise.", "definitions": "Energies are electronic ones, in eV, with no zero-point term. A binding energy, a top and a reaction energy count from the surface and the molecule apart, and are negative where they lie lower. A reaction's top is its highest saddle, or what stands in for one, and its products may lie higher still. Its barrier is that top above the whole molecule's bound state, as it's given. No barrier was searched between that state and the gas or a path's start, so the desorption barrier is taken as the binding's size. A reaction's values are those of the site where its path was followed, and its product may lie lower at another. A table of the fastest reaction's rates takes each method's own fastest at each temperature. But on a layer each reaction's way in from the gas was followed too, and gives the top where it's the harder step. A layer's loss counts from the intact layer, with any co-reactant apart. It's that of one of the better-held molecules, so a weaker one may go sooner, and the last ones later. A method that has no value for it is given r²SCAN+rVV10's in the fates. Those and the uptakes are a freshly dosed layer's, before any co-reactant. A star marks what is bound to the surface, and ·H a molecule or ligand that has taken up a hydrogen.", "rates": {"about": "Rates are by transition-state theory, from each named method's energies on r²SCAN+rVV10's structures, with a value for each temperature. The spread is the range of the methods' logarithms. rev-vdW-DF2 and optB88-vdW are close kin, so their agreement shows little. Gases are ideal, with their translation, rigid rotation, symmetry number and spin. Calculated vibrations are r²SCAN+rVV10's harmonic ones, of the whole molecule and of the surface's light atoms that it engages. A small imaginary one counts as real, and any under 50 cm⁻¹ is raised to that. Estimated vibrations come from a rule of ours, which turns a gas's rigid motions into soft vibrations and is fitted to calculated ones, so their prefactors are only typical ones. On 919 calculated states, most of them outside that fit, it misses the free energy's thermal part by 12% on average (about 13-fold in a rate at 280 °C), and by far more with bulky ligands, so it's shifted to match a like calculated state where there is one. For a bulky precursor that is bonded or reacting on an insulator's layer, that shift instead comes from fits of ours to how tightly its structure is held, made on about 4,000 calculated states. With each face left out in turn, they miss those states' thermal part by 5% on average (about threefold in a rate at 250 °C). They're less sure in the most crowded states, and at a top that is no saddle. On a conductor's layer the same fits are used, and are less sure, since they were made on insulators. They're corrected there by half of their mean miss on the clean face, for that precursor or else for others. Every site is taken to cover 0.2 nm², to match the calculated one, to ignore its neighbours and to trap each molecule that strikes it while it's empty. Desorption follows from that by detailed balance. “At once” marks a constant over kT/h, about 10¹³ s⁻¹, where this theory fails and no spread is given. A reaction's rate is how fast an unreacted site is converted for good, if that were its only reaction. A product can fall back until its by-product leaves, or until a further step uses it up, which is assumed to take a second. Only the time that a site spends unreacted is counted, so a rate can exceed that step's. A layer's group that leaves as a molecule counts as lost only once it's in the gas. An H atom that splits off an arriving molecule on a metal is assumed not to return. The rate includes the wait for a molecule, so it can't exceed the collisions, and methods that all reach that limit may still differ on the barrier. Tunnelling, other conformers and a weakly bound molecule's free gliding are left out, so the spread isn't the whole error. These are single steps on an ideal face, and not rates of growth.", "celsius": [150, 250, 350], "pressures_Pa": {"precursor": 10, "inhibitor": 100, "co-reactant": 100}}, "surfaces": {"Cu(111)": {"is": "bare Cu(111)", "work_function_eV": {"r²SCAN+rVV10": 4.93}}, "SiO₂": {"is": "amorphous SiO₂ with 4.1 OH per nm²", "note": "This is one patch of 1.5 nm² of one glass, whose sites differ from each other and from other patches'. It has strained small rings, and hollows about 5 Å deep.", "slab's_band_edges_from_the_vacuum_eV": {"r²SCAN+rVV10": {"highest_filled": -8.15, "lowest_empty": -1.93}, "HSE06-D3(BJ)": {"highest_filled": -9.09, "lowest_empty": -1.75}}}}, "precursor_on_the_clean_surfaces": {"SiO₂": {"cell": "1.45 nm², 101 atoms before the gas, 1×1 k-points and 540 eV", "whole_molecule": {"held_by": "1 hydrogen bond between its O and the face's H", "shortest_distances_Å": {"its O to the face's H": 2.02}, "bader_charge_of_the_bound_molecule_e": 0.07, "binding_energy_eV": {"r²SCAN+rVV10": -0.98, "rev-vdW-DF2": -0.83, "optB88-vdW": -1.13, "HSE06-D3(BJ)": -0.95, "ωB97M-V": -1.0, "spread": "0.30 eV (31%)"}, "vibrations": "calculated", "desorption": {"log10_prefactor_per_second_at_250_C": 17.5, "log10_rate_constant_per_second": {"r²SCAN+rVV10": [7.2, 9.2, 10.5], "rev-vdW-DF2": [9.1, 11.8], "optB88-vdW": [5.5, 7.8, 9.3], "HSE06-D3(BJ)": [7.6, 9.5, 10.8], "ωB97M-V": [7.0, 9.1, 10.4]}}}, "fastest_reaction_by_r²SCAN+rVV10_at_250_C": {"equation": "O–H* + CoCp(CO)₂ → O–Co(CO)₂* + CpH", "doubts": ["Some of these results are doubtful; see the notes after them."], "sort": "exchange of its C₅H₅ with the face's O–H", "lengths_at_its_top_Å": {"O–H, parting": 3.62, "H–C, forming": 1.1, "Co–O, forming": 2.19}, "barrier_eV": {"rev-vdW-DF2": 1.98, "optB88-vdW": 1.92, "HSE06-D3(BJ)": 1.99, "ωB97M-V": 2.04}, "top_eV": {"rev-vdW-DF2": 1.16, "optB88-vdW": 0.8, "HSE06-D3(BJ)": 1.05, "ωB97M-V": 1.05}, "vibrations": "calculated", "log10_prefactor_per_second_at_250_C": 13.1, "notes_on_the_results": {"doubts": ["Another proposed path, which might be lower, came to nothing in DFT."]}}, "other_reactions": [{"equation": "CoCp(CO)₂ → Co(C₅H₅)(CO)* + CO"}]}}, "inhibitor_on_the_clean_surfaces": {"Cu(111)": {"cell": "0.88 nm², 64 atoms before the gas, 4×4 k-points and 540 eV", "whole_molecule": {"held_by": "1 bond between its O and the face's Cu", "shortest_distances_Å": {"its O to the face's Cu": 2.08}, "bader_charge_of_the_bound_molecule_e": -0.03, "binding_energy_eV": {"r²SCAN+rVV10": -0.67, "rev-vdW-DF2": -0.47, "optB88-vdW": -0.52, "spread": "0.20 eV (30%)"}, "vibrations": "calculated", "desorption": {"log10_prefactor_per_second_at_250_C": 16.1, "log10_rate_constant_per_second": {"r²SCAN+rVV10": [9.0, 10.4, 11.3], "rev-vdW-DF2": [11.4, 12.3, 12.9], "optB88-vdW": [10.8, 11.8, 12.5], "spread": [2.4, 1.9, 1.6]}}}, "fastest_reaction_by_r²SCAN+rVV10_at_250_C": {"equation": "AcOH → OAc* + H*, by O–H scission", "doubts": ["Some of these results are doubtful; see the notes after them."], "sort": "scission of its O–H bond", "lengths_at_its_top_Å": {"O–H, parting": 1.51}, "bader_charge_of_the_gas's_atoms_at_its_end_e": -0.95, "barrier_eV": {"r²SCAN+rVV10": 0.68, "rev-vdW-DF2": 0.71, "optB88-vdW": 0.72, "spread": "0.04 eV (6%)"}, "top_eV": {"r²SCAN+rVV10": 0.01, "rev-vdW-DF2": 0.24, "optB88-vdW": 0.2, "spread": "0.23 eV"}, "reaction_energy_eV": {"r²SCAN+rVV10": -1.16, "rev-vdW-DF2": -0.72, "optB88-vdW": -0.79, "spread": "0.44 eV (38%)"}, "vibrations": "calculated", "log10_prefactor_per_second_at_250_C": 13.1, "notes_on_the_results": {"doubts": ["By r²SCAN+rVV10 at 250 °C its H could return within a second, so its rate holds only if that H is carried off."]}}, "log10_rate_of_the_fastest_reaction_per_site_per_second": {"r²SCAN+rVV10": [3.5, 3.2, 3.1], "rev-vdW-DF2": [0.8, 1.0, 1.2], "optB88-vdW": [1.3, 1.4, 1.6], "spread": [2.7, 2.2, 1.9]}, "other_reactions": [{"equation": "AcOH → C₂H₃O₂* + H*, by C–H scission", "r²SCAN+rVV10": {"reaction_energy_eV": -0.23}}]}, "SiO₂": {"cell": "1.45 nm², 101 atoms before the gas, 1×1 k-points and 540 eV", "whole_molecule": {"held_by": "2 hydrogen bonds between its O and the face's H and 1 hydrogen bond between its H and the face's O", "shortest_distances_Å": {"its O to the face's H": 1.74, "its H to the face's O": 1.82}, "bader_charge_of_the_bound_molecule_e": 0.03, "binding_energy_eV": {"r²SCAN+rVV10": -1.1, "rev-vdW-DF2": -1.05, "optB88-vdW": -1.18, "ωB97M-V": -1.06}, "vibrations": "calculated", "desorption": {"log10_rate_constant_per_second": {"r²SCAN+rVV10": [5.9, 8.2, 9.7], "rev-vdW-DF2": [6.5, 8.7, 10.1], "optB88-vdW": [4.9, 7.4, 9.0], "HSE06-D3(BJ)": [5.7, 8.0, 9.6], "ωB97M-V": [6.4, 8.6, 10.0], "spread": [1.6, 1.3, 1.1]}}}, "fastest_reaction_by_r²SCAN+rVV10_at_250_C": {"equation": "OH* + AcOH → OAc* + H₂O", "sort": "condensation of its O–H with the face's O–H group", "lengths_at_its_top_Å": {"O–H, parting": 1.17, "Si–O, parting": 1.78, "H–O, forming": 1.22, "Si–O, forming": 1.84}, "barrier_eV": {"r²SCAN+rVV10": 1.08, "optB88-vdW": 1.15, "HSE06-D3(BJ)": 1.16, "ωB97M-V": 1.15}, "top_eV": {"r²SCAN+rVV10": -0.02, "rev-vdW-DF2": 0.04, "optB88-vdW": -0.04, "HSE06-D3(BJ)": 0.04, "ωB97M-V": 0.09, "spread": "0.13 eV"}, "reaction_energy_with_the_by_product_in_the_gas_eV": {"r²SCAN+rVV10": 0.02, "rev-vdW-DF2": 0.08, "optB88-vdW": -0.01, "HSE06-D3(BJ)": 0.03, "ωB97M-V": -0.02, "spread": "0.10 eV"}, "the_same_with_the_product_settled_to_a_lower_form_which_the_rates_do_not_use_eV": {"r²SCAN+rVV10": -0.14, "rev-vdW-DF2": -0.14, "optB88-vdW": -0.2, "HSE06-D3(BJ)": -0.17, "ωB97M-V": -0.16, "spread": "0.06 eV (43%)"}, "desorption_barrier_of_the_by_product_eV": {"r²SCAN+rVV10": 0.55, "rev-vdW-DF2": 0.53, "HSE06-D3(BJ)": 0.54, "ωB97M-V": 0.48}, "vibrations": "calculated", "log10_prefactor_per_second_at_250_C": 12.2}, "log10_rate_of_the_fastest_reaction_per_site_per_second": {"r²SCAN+rVV10": [-0.1, 0.0, 0.0], "rev-vdW-DF2": [-0.7, -0.6, -0.6], "optB88-vdW": [-0.5, 0.1, 0.1], "HSE06-D3(BJ)": [-0.9, -0.6, -0.6], "ωB97M-V": [-1.3, -1.1, -0.9], "spread": [1.2, 1.2, 1.0]}, "other_reactions": [{"equation": "AcOH → OAc* + H*, by O–H scission, opening one of the face's Si–O bonds", "doubts": ["Its top is the highest structure on the lowest way through all that DFT's search calculated, and may be no true saddle.", "Some of these results are doubtful; see the notes after them."], "r²SCAN+rVV10": {"reaction_energy_eV": -0.92}, "notes_on_the_results": {"doubts": ["At 250 °C its product mostly falls back.", "Its top has no imaginary vibration among the atoms that were moved, so it's very flat, or needs more of the face to move."]}}]}}, "inhibitor_layers": {"Cu(111)": {"form": "a layer of C₂H₃O₂ from AcOH, held by O–Cu bonds (AcOH → C₂H₃O₂* + ½ H₂)", "molecules_in_the_cell": 10, "molecules_per_nm2": 6.7, "height_Å": 4.5, "bonds_to_the_face": {"O–Cu": {"for_each_molecule": 2.2, "mean_Å": 2.01}}, "share_of_the_face_hidden_from_above": 0.97, "widest_opening_from_above_Å": 0.6, "energy_of_adding_the_first_eV": {"r²SCAN+rVV10": -0.81, "rev-vdW-DF2": -0.52, "optB88-vdW": -0.62, "spread": "0.29 eV (36%)"}, "loss_by_heat": {"equation": "C₂H₃O₂* → C₂H₃O* + O*", "doubts": ["An acid's layer on a metal may also decompose by C–H scission, which wasn't searched, and so may go far sooner than this.", "Some of these results are doubtful; see the notes after them."], "top_eV": {"r²SCAN+rVV10": 2.34, "rev-vdW-DF2": 2.34, "optB88-vdW": 2.38, "spread": "0.04 eV (2%)"}, "reaction_energy_eV": {"r²SCAN+rVV10": 2.23, "rev-vdW-DF2": 2.28, "optB88-vdW": 2.32, "spread": "0.09 eV (4%)"}, "vibrations": "calculated and estimated", "log10_rate_of_crossing_its_top_per_molecule_per_second": {"r²SCAN+rVV10": [-14.0, -8.8, -5.3], "rev-vdW-DF2": [-14.0, -8.8, -5.3], "optB88-vdW": [-14.5, -9.2, -5.6], "spread": [0.5, 0.4, 0.3]}, "notes_on_the_results": {"doubts": ["By r²SCAN+rVV10 at 250 °C its product mostly falls back, so its rate of crossing is an upper limit on its decomposing by this path.", "In C₂H₃O₂* → C₂H₃O* + O* nothing was followed to the gas. Its products lie where the path ended, which may be far above their lowest places. So the molecule may decompose nearly as fast as it crosses that top.", "At the top of C₂H₃O₂* → CH₃* + CO₂ one of the face's Cu atoms is pulled 3.0 Å out of it. The top's energy includes that, so it isn't the reaction's on a flat face."]}}, "loss_by_H₂": {"equation": "C₂H₃O₂* + H₂ → AcOH + H*", "doubts": ["Some of these results are doubtful; see the notes after them."], "top_eV": {"r²SCAN+rVV10": 0.69, "rev-vdW-DF2": 0.73, "optB88-vdW": 0.78, "spread": "0.09 eV (13%)"}, "reaction_energy_with_the_by_product_in_the_gas_eV": {"r²SCAN+rVV10": 0.86, "rev-vdW-DF2": 0.68, "optB88-vdW": 0.94, "spread": "0.26 eV (30%)"}, "the_same_with_the_product_settled_to_a_lower_form_which_the_rates_do_not_use_eV": {"r²SCAN+rVV10": 0.64, "rev-vdW-DF2": 0.46, "optB88-vdW": 0.72, "spread": "0.26 eV (41%)"}, "vibrations": "calculated", "log10_rate_per_molecule_per_second": {"r²SCAN+rVV10": [-5.0, -3.4, -2.3], "rev-vdW-DF2": [-5.5, -3.8, -2.6], "optB88-vdW": [-6.1, -4.2, -3.0], "spread": [1.1, 0.8, 0.7]}, "notes_on_the_results": {"doubts": ["A stretch of its way has no located saddle, and a higher one may lie there."]}}}, "SiO₂": {"form": "a layer of C₂H₃O₂ from AcOH, held by O–Si bonds, in place of some of the face's OH (AcOH + OH* → C₂H₃O₂* + H₂O)", "molecules_in_the_cell": 5, "molecules_per_nm2": 3.4, "height_Å": 2.2, "bonds_to_the_face": {"O–Si": {"for_each_molecule": 1.0, "mean_Å": 1.65}}, "hydrogen_bonds": {"the face's O–H to its O": {"for_each_molecule": 0.2, "mean_Å": 1.73}}, "share_of_the_face_hidden_from_above": 0.6, "widest_opening_from_above_Å": 4.5, "widest_opening_with_one_missing_Å": 7.0, "face's_protons_left_in_the_cell": {"O–H": 1}, "energy_of_adding_the_first_eV": {"r²SCAN+rVV10": -0.14, "rev-vdW-DF2": -0.14, "optB88-vdW": -0.2, "HSE06-D3(BJ)": -0.17, "ωB97M-V": -0.16, "spread": "0.06 eV (43%)"}, "loss_by_heat": {"equation": "C₂H₃O₂* + H* → AcOH", "doubts": ["Some of these results are doubtful; see the notes after them."], "top_eV": {"r²SCAN+rVV10": 1.04, "rev-vdW-DF2": 0.92, "optB88-vdW": 0.96, "HSE06-D3(BJ)": 1.13, "ωB97M-V": 1.04, "spread": "0.21 eV (20%)"}, "reaction_energy_with_the_by_product_in_the_gas_eV": {"r²SCAN+rVV10": 1.58, "rev-vdW-DF2": 1.35, "optB88-vdW": 1.54, "HSE06-D3(BJ)": 1.57, "ωB97M-V": 1.6, "spread": "0.25 eV (16%)"}, "vibrations": "calculated", "log10_rate_per_molecule_per_second": {"r²SCAN+rVV10": [0.2, 3.3, 5.2], "rev-vdW-DF2": [2.6, 4.8, 6.3], "optB88-vdW": [0.8, 3.9, 5.8], "HSE06-D3(BJ)": [0.0, 2.8, 4.6], "ωB97M-V": [0.0, 3.3, 5.2], "spread": [2.6, 2.0, 1.7]}, "notes_on_the_results": {"doubts": ["The step C₂H₃O₂* + H* → AcOH uses up a cell's 1 remaining acidic H, so by itself it can take at most 1 of its 5 molecules, and only thins the layer.", "The layer is crowded, in that its weakest molecule gains 0.3 eV less than a lone one in r²SCAN+rVV10. Any one molecule's loss can relieve that, so a fast loss may only thin the layer."]}}, "loss_by_H₂": {"equation": "C₂H₃O₂* + H₂ → AcOH + H*", "doubts": ["Some of these results are doubtful; see the notes after them."], "top_eV": {"r²SCAN+rVV10": 1.58, "rev-vdW-DF2": 1.58, "optB88-vdW": 1.64, "HSE06-D3(BJ)": 1.6, "ωB97M-V": 1.76, "spread": "0.18 eV (11%)"}, "reaction_energy_with_the_by_product_in_the_gas_eV": {"r²SCAN+rVV10": 1.15, "rev-vdW-DF2": 1.04, "optB88-vdW": 1.22, "HSE06-D3(BJ)": 1.04, "ωB97M-V": 1.14, "spread": "0.18 eV (16%)"}, "vibrations": "calculated", "log10_rate_per_molecule_per_second": {"r²SCAN+rVV10": [-16.6, -12.8, -10.3], "rev-vdW-DF2": [-16.5, -12.8, -10.2], "optB88-vdW": [-17.3, -13.4, -10.8], "HSE06-D3(BJ)": [-16.8, -13.0, -10.4], "ωB97M-V": [-18.7, -14.5, -11.7], "spread": [2.2, 1.7, 1.5]}, "notes_on_the_results": {"doubts": ["The layer is crowded, in that its weakest molecule gains 0.3 eV less than a lone one in r²SCAN+rVV10. Any one molecule's loss can relieve that, so a fast loss may only thin the layer."]}}}}, "precursor_on_a_full_layer": {"Cu(111)": {"cell": "1.48 nm², with 178 atoms in the slab and its layer, 2×2 k-points and a cutoff of 540 eV", "not_searched": ["The clean face's reaction CoCp(CO)₂ → C₇H₄CoO₂* + H*, by C–H scission wasn't searched here.", "The products of scission of its Co–CO bond didn't keep their bonds as DFT relaxed them.", "The products of scission of its Co–C₅H₅ bond didn't keep their bonds as DFT relaxed them."], "whole_molecule": {"held_by": "no bond or hydrogen bond, going by distances", "shortest_distances_Å": {"its C to an inhibitor's H": 2.7}, "height_of_its_Co_above_the_undisturbed_layer's_highest_heavy_atom_Å": 3.1, "bader_charge_of_the_bound_molecule_e": 0.01, "binding_energy_eV": {"r²SCAN+rVV10": -0.45, "rev-vdW-DF2": -0.37, "optB88-vdW": -0.57, "spread": "0.20 eV (44%)"}, "vibrations": "estimated", "desorption": {"log10_rate_constant_per_second": {"r²SCAN+rVV10": ["at once", "at once", "at once"], "rev-vdW-DF2": ["at once", "at once", "at once"], "optB88-vdW": [11.7, 12.8, "at once"]}}}, "fastest_reaction_by_r²SCAN+rVV10_at_250_C": {"equation": "[C₂H₃O₂]* + CoCp(CO)₂ → [C₂H₃O₂]Co(C₅H₅)(CO)* + CO, where the inhibitor's group is in square brackets", "doubts": ["Some of these results are doubtful; see the notes after them."], "sort": "an attack at a lone pair of the inhibitor's O", "lengths_at_its_top_Å": {"Co–C, parting": 2.11, "Co–O, forming": 2.01}, "barrier_eV": {"r²SCAN+rVV10": 1.73, "rev-vdW-DF2": 1.81, "optB88-vdW": 1.72, "spread": "0.09 eV (5%)"}, "top_eV": {"r²SCAN+rVV10": 1.28, "rev-vdW-DF2": 1.43, "optB88-vdW": 1.15, "spread": "0.28 eV (22%)"}, "reaction_energy_with_the_by_product_in_the_gas_eV": {"r²SCAN+rVV10": 1.43, "rev-vdW-DF2": 1.39, "optB88-vdW": 1.15, "spread": "0.28 eV (20%)"}, "desorption_barrier_of_the_by_product_eV": {"r²SCAN+rVV10": 0.15, "rev-vdW-DF2": 0.12, "optB88-vdW": 0.18, "spread": "0.06 eV (40%)"}, "vibrations": "estimated", "log10_prefactor_per_second_at_250_C": 12.3, "notes_on_the_results": {"doubts": ["The single point of the reaction's top lies 0.24 eV below the run that made its structure, so the two are probably in different electronic states."]}}, "log10_rate_of_the_fastest_reaction_per_site_per_second": {"r²SCAN+rVV10": [-16.5, -13.5, -11.5], "rev-vdW-DF2": [-18.3, -15.0], "optB88-vdW": [-14.9, -12.2, -10.4]}}, "SiO₂": {"note": "These take the layer as given, though r²SCAN+rVV10 doesn't show it to stay at 150 or 250 or 350 °C.", "cell": "1.45 nm², with 126 atoms in the slab and its layer, 1×1 k-points and a cutoff of 540 eV", "whole_molecule": {"held_by": "no bond or hydrogen bond, going by distances", "shortest_distances_Å": {"its O to an inhibitor's C": 2.85}, "height_of_its_Co_above_the_undisturbed_layer's_highest_heavy_atom_Å": -0.3, "bader_charge_of_the_bound_molecule_e": 0.01, "binding_energy_eV": {"r²SCAN+rVV10": -0.69, "rev-vdW-DF2": -0.56, "optB88-vdW": -0.82, "HSE06-D3(BJ)": -0.66, "ωB97M-V": -0.72, "spread": "0.26 eV (38%)"}, "vibrations": "estimated", "desorption": {"log10_prefactor_per_second_at_250_C": 17.2, "log10_rate_constant_per_second": {"r²SCAN+rVV10": [10.3, 11.6, 12.5], "rev-vdW-DF2": [11.9, 12.9, "at once"], "optB88-vdW": [8.7, 10.4, 11.4], "HSE06-D3(BJ)": [10.6, 11.9], "ωB97M-V": [9.9, 11.3, 12.2]}}}, "fastest_reaction_by_r²SCAN+rVV10_at_250_C": {"equation": "[C₂H₃O₂]* + CoCp(CO)₂ → [C₂H₃O₂]Co(C₅H₅)(CO)* + CO, where the inhibitor's group is in square brackets", "doubts": ["Some of these results are doubtful; see the notes after them."], "sort": "an attack at a lone pair of the inhibitor's O", "lengths_at_its_top_Å": {"Co–C, parting": 2.41, "Co–O, forming": 1.98}, "barrier_eV": {"r²SCAN+rVV10": 1.95, "rev-vdW-DF2": 1.94, "optB88-vdW": 1.91, "HSE06-D3(BJ)": 1.82, "ωB97M-V": 1.7, "spread": "0.25 eV (13%)"}, "top_eV": {"r²SCAN+rVV10": 1.26, "rev-vdW-DF2": 1.38, "HSE06-D3(BJ)": 1.16, "ωB97M-V": 0.98}, "reaction_energy_with_the_by_product_in_the_gas_eV": {"r²SCAN+rVV10": 1.58, "rev-vdW-DF2": 1.65, "optB88-vdW": 1.38, "HSE06-D3(BJ)": 1.31, "ωB97M-V": 1.04, "spread": "0.61 eV (39%)"}, "desorption_barrier_of_the_by_product_eV": {"r²SCAN+rVV10": 0.36, "rev-vdW-DF2": 0.36, "optB88-vdW": 0.38, "HSE06-D3(BJ)": 0.2, "ωB97M-V": 0.2, "spread": "0.18 eV (50%)"}, "vibrations": "estimated", "log10_prefactor_per_second_at_250_C": 12.6, "notes_on_the_results": {"doubts": ["Its saddle wasn't followed down to the reactants and the products."]}}, "log10_rate_of_the_fastest_reaction_per_site_per_second": {"r²SCAN+rVV10": [-16.4, -13.3, -11.2], "rev-vdW-DF2": [-17.6, -14.3, -12.1], "optB88-vdW": [-14.3, -11.6, -9.8], "HSE06-D3(BJ)": [-14.9, -12.2, -10.3], "ωB97M-V": [-12.8, -10.5, -8.9], "spread": [4.8, 3.8, 3.2]}}}, "precursor_on_a_layer_with_one_molecule_missing": {"Cu(111)": {"cell": "1.48 nm², with 171 atoms in the slab and its layer, 2×2 k-points and a cutoff of 540 eV", "not_searched": ["The clean face's reaction CoCp(CO)₂ → C₇H₄CoO₂* + H*, by C–H scission wasn't searched here.", "The products of scission of its Co–C₅H₅ bond didn't keep their bonds as DFT relaxed them."], "whole_molecule": {"held_by": "no bond or hydrogen bond, going by distances", "shortest_distances_Å": {"its H to an inhibitor's O": 2.4}, "bader_charge_of_the_bound_molecule_e": 0.0, "binding_energy_eV": {"r²SCAN+rVV10": -0.69, "rev-vdW-DF2": -0.55, "optB88-vdW": -0.78, "spread": "0.23 eV (33%)"}, "vibrations": "estimated", "desorption": {"log10_prefactor_per_second_at_250_C": 17.2, "log10_rate_constant_per_second": {"r²SCAN+rVV10": [10.2, 11.6, 12.5], "rev-vdW-DF2": [12.0, 13.0, "at once"], "optB88-vdW": [9.2, 11.8]}}}, "fastest_reaction_by_r²SCAN+rVV10_at_250_C": {"equation": "[C₂H₃O₂]* + CoCp(CO)₂ → [C₂H₃O₂]Co(C₅H₅)(CO)* + CO, where the inhibitor's group is in square brackets", "doubts": ["Its by-product was started where a simple model of dispersion holds it well, so it may bind more strongly elsewhere on the surface."], "sort": "an attack at a lone pair of the inhibitor's O", "lengths_at_its_top_Å": {"Co–C, parting": 2.87, "Co–O, forming": 2.0}, "barrier_eV": {"r²SCAN+rVV10": 1.79, "rev-vdW-DF2": 1.93, "optB88-vdW": 1.8, "spread": "0.14 eV (8%)"}, "top_eV": {"rev-vdW-DF2": 1.39, "optB88-vdW": 1.02}, "reaction_energy_with_the_by_product_in_the_gas_eV": {"r²SCAN+rVV10": 1.14, "rev-vdW-DF2": 1.2, "optB88-vdW": 0.92, "spread": "0.28 eV (25%)"}, "desorption_barrier_of_the_by_product_eV": {"r²SCAN+rVV10": 0.15, "rev-vdW-DF2": 0.12, "optB88-vdW": 0.18, "spread": "0.06 eV (40%)"}, "vibrations": "estimated", "log10_prefactor_per_second_at_250_C": 13.0}, "log10_rate_of_the_fastest_reaction_per_site_per_second": {"r²SCAN+rVV10": [-13.4, -10.9, -9.2], "rev-vdW-DF2": [-16.9, -13.8, -11.6], "optB88-vdW": [-12.6, -10.3, -8.6], "spread": [4.3, 3.5, 3.0]}, "other_reactions": [{"equation": "CoCp(CO)₂ → Co(C₅H₅)(CO)* + CO*", "doubts": ["Some of these results are doubtful; see the notes after them."], "r²SCAN+rVV10": {"reaction_energy_eV": 0.76}, "notes_on_the_results": {"doubts": ["At 250 °C its product mostly falls back.", "The search moved inhibitors by up to 4.6 Å across the face, and the energies include that. No barrier to those moves was calculated, so the layer may block more than this shows."]}}]}, "SiO₂": {"note": "These take the layer as given, though r²SCAN+rVV10 doesn't show it to stay at 150 or 250 or 350 °C.", "cell": "1.45 nm², with 121 atoms in the slab and its layer, 1×1 k-points and a cutoff of 540 eV", "whole_molecule": {"held_by": "no bond or hydrogen bond, going by distances", "shortest_distances_Å": {"its Co to an inhibitor's H": 2.76}, "height_of_its_Co_above_the_undisturbed_layer's_highest_heavy_atom_Å": 0.2, "bader_charge_of_the_bound_molecule_e": 0.02, "binding_energy_eV": {"r²SCAN+rVV10": -0.69, "rev-vdW-DF2": -0.61, "optB88-vdW": -0.81, "HSE06-D3(BJ)": -0.68, "spread": "0.20 eV (29%)"}, "vibrations": "estimated", "desorption": {"log10_prefactor_per_second_at_250_C": 17.2, "log10_rate_constant_per_second": {"r²SCAN+rVV10": [10.3, 11.6, 12.5], "rev-vdW-DF2": [11.2, 12.4, "at once"], "optB88-vdW": [8.8, 10.4, 11.5], "HSE06-D3(BJ)": [10.5, 11.8, 12.6], "spread": [2.4, 2.0, null]}}}, "fastest_reaction_by_r²SCAN+rVV10_at_250_C": {"equation": "[C₂H₃O₂]* + CoCp(CO)₂ → [C₂H₃O₂]Co(C₅H₅)(CO)* + CO, where the inhibitor's group is in square brackets", "doubts": ["Some of these results are doubtful; see the notes after them."], "sort": "an attack at a lone pair of the inhibitor's O", "lengths_at_its_top_Å": {"Co–C, parting": 2.42, "Co–O, forming": 2.04}, "barrier_eV": {"r²SCAN+rVV10": 1.93, "rev-vdW-DF2": 2.0, "optB88-vdW": 1.88, "HSE06-D3(BJ)": 1.69, "spread": "0.31 eV (16%)"}, "top_eV": {"r²SCAN+rVV10": 1.24, "rev-vdW-DF2": 1.38, "optB88-vdW": 1.06, "HSE06-D3(BJ)": 1.02, "spread": "0.36 eV (29%)"}, "reaction_energy_with_the_by_product_in_the_gas_eV": {"r²SCAN+rVV10": 1.21, "rev-vdW-DF2": 1.23, "optB88-vdW": 1.0, "HSE06-D3(BJ)": 1.11, "spread": "0.23 eV (19%)"}, "desorption_barrier_of_the_by_product_eV": {"r²SCAN+rVV10": 0.22, "rev-vdW-DF2": 0.21, "optB88-vdW": 0.31, "HSE06-D3(BJ)": 0.26, "spread": "0.10 eV (45%)"}, "vibrations": "estimated", "log10_prefactor_per_second_at_250_C": 12.6, "notes_on_the_results": {"doubts": ["Its saddle wasn't followed down to the reactants and the products."]}}, "log10_rate_of_the_fastest_reaction_per_site_per_second": {"r²SCAN+rVV10": [-15.9, -13.0, -11.0], "rev-vdW-DF2": [-17.6, -14.4, -12.1], "optB88-vdW": [-13.8, -11.3, -9.6], "HSE06-D3(BJ)": [-13.3, -10.9, -9.2], "spread": [4.3, 3.5, 2.9]}, "other_reactions": [{"equation": "O–H* + CoCp(CO)₂ → O–Co(CO)₂* + CpH", "r²SCAN+rVV10": {"reaction_energy_with_the_by_product_in_the_gas_eV": 1.36}}, {"equation": "CoCp(CO)₂ → Co(C₅H₅)(CO)* + CO", "r²SCAN+rVV10": {"reaction_energy_with_the_by_product_in_the_gas_eV": 1.6}, "notes_on_the_results": {"doubts": ["It rises to its products, with no saddle."]}}]}}, "comparison": {"about": "These are calculated steps on ideal slabs, and no forecast of whether or where a film grows, even where the methods agree. A rule that we built on such steps called 22 of 50 published cases of selective deposition rightly (44%), where always saying “no selectivity” gets 25. What follows comes from the same states as the rates above. The precursor's uptake is how often an empty site gains it for at least a second. Where the bound molecule stays that long, every collision is assumed to count, less any that a calculated saddle before that state turns back. Otherwise it's the collisions times the chance of its likeliest reaction that leaves its central atom there. It has a range where a product can fall back or carry that atom off, or where the whole molecule, if it ignored its neighbours, would fill most sites but leaves within a second, as the further step that uses that state up takes a second or no time. Where r²SCAN+rVV10 has a by-product leave within that second, its calculated exit is the further step, and gives no range. By our own criterion the inhibitor stays where a lone molecule takes the layer's form within 100 s at 100 Pa, and then can't return to the gas within a second. A form that loses an H to a metal, or an acidic one to a bare metallic nitride's N or a metal's adsorbed O (whose hop to the metal is assumed), stays instead unless it's over 0.2 eV uphill in free energy, with that H adsorbed or gone as H₂ at 0.1 Pa, and always where we lack the H's energy. The layer is then taken to be complete, unless heat removes one of its molecules, or takes one over the top of a scission on a metal (other than a β hydrogen's), within a second, which may only thin it, and the precursor then has no rate. Nor has it where a form that wouldn't last crosses such a top, or loses one of two fragments other than H, sooner than it returns to the gas. Otherwise, where no form stays the surface is taken to be clean, though a few molecules may still break there, and where only another form does, whose layer wasn't calculated, the precursor has no rate. A layer is full by our own cut-off on what a further molecule gains, and a missing molecule's site is as it was before the inhibitor came. Further bonds, cross-links and reactions of a molecule's leftover ligands are left out, and only a few sorts of loss were searched. A form that has given off a by-product is assumed not to return, though on a hydroxylated oxide it might, by taking a neighbouring OH's proton.", "the_inhibitor's_fate": {"Cu(111)": {"note": "These leave out a possible way of decomposing, which wasn't searched.", "r²SCAN+rVV10": ["stays", "stays", "stays"], "rev-vdW-DF2": ["stays", "stays", "stays but may not fill its layer"], "optB88-vdW": ["stays", "stays", "stays"]}, "SiO₂": {"r²SCAN+rVV10": ["is thinned by heat", "is thinned by heat", "is thinned by heat"], "rev-vdW-DF2": ["is thinned by heat", "is thinned by heat", "is thinned by heat"], "optB88-vdW": ["is thinned by heat", "is thinned by heat", "is thinned by heat"], "HSE06-D3(BJ)": ["stays", "is thinned by heat", "is thinned by heat"], "ωB97M-V": ["is thinned by heat", "is thinned by heat", "is thinned by heat"]}}, "log10_of_the_precursor's_uptake_on_Cu(111)_over_that_on_SiO₂": {"without the inhibitor": {"rev-vdW-DF2": ["13.2 to 18.4", "8.3 to 15.7", "7.0 to 13.5"], "optB88-vdW": ["9.2 to 14.1", "4.9 to 12.2", "3.6 to 10.7"]}}, "at_250_C": {"the inhibitor": "By r²SCAN+rVV10, on Cu(111) the inhibitor stays, and on SiO₂ it is thinned by heat. On Cu(111) the layer's form lasts only if the H that it loses is carried off. On Cu(111) the layer may decompose far sooner than calculated, by a scission that wasn't searched. On SiO₂ heat removes a better-held molecule of the layer in about 10^-3 s (C₂H₃O₂* + H* → AcOH, +1.6 eV), but that uses up the acidic H, and so only thins it. What that leaves can differ from the calculated gap.", "without the inhibitor": "By r²SCAN+rVV10, on Cu(111) the precursor is taken up by reacting (CoCp(CO)₂ → C₇H₄CoO₂* + H*, by C–H scission), at about 10^2 s⁻¹, or at about 10^4 s⁻¹ if the product of another path (CoCp(CO)₂ → Co(C₅H₅)(CO)* + CO*), which can fall back, is used up at once. On Cu(111) that holds only if the H that it loses doesn't return. On SiO₂ the precursor is taken up by reacting (O–H* + CoCp(CO)₂ → O–Co(CO)₂* + CpH), at under 10^-10 s⁻¹. On SiO₂ that reaction may have an easier way than the one that is given, so the rate may be too low. Its calculated uptake is at least tenfold faster on Cu(111) by all 3 methods."}}}